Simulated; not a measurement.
{"formula": "Mg3Nb6O11", "space_group": "P-3m1", "property": "barrier to an ion's migration", "of": {"ion": "Mg", "charge": 2, "mechanism": "vacancy", "path": "the easiest"}, "method": {"name": "r²SCAN in a supercell, on paths from nudged elastic bands in the learned potential PET-MAD", "program": "The DFT code, with UPET 0.3.1 and ASE 3.30 for the paths", "known_error": "For doubly charged ions in crystals without moments we have compared only four barriers with measurements, which plain r²SCAN missed by 0.1 to 0.3 eV, three of them too low."}, "notes": ["The barrier is the least energy, above the lowest form of one isolated vacancy, at which the hops that were found join into an endless path. The energy to make the vacancy, its binding to other defects, and zero-point motion are left out.", "The supercell has 60 atoms and repeats every 9.6 Å, with the crystal's lattice held. The vacancy is made by removing Mg²⁺, against a uniform background charge, so no polaron goes with it.", "The potential's own values, the hops' lengths and the size corrections come from structures that the learned potential PET-MAD relaxed and DFT didn't. The potential was trained on r²SCAN, and has no notion of charge.", "Each energy has its own size correction, for the strain between the defect and its periodic copies, which the potential finds in a cell of 240 atoms. By a sum over point charges, the charge's interaction with its copies makes the barrier too high by about 0.8 eV divided by the static permittivity, which wasn't calculated.", "An element's sites are numbered in the order in which the structure lists them.", "The search follows a limited number of forms and hops, and can miss a lower path.", "Fixed settings of the search for hops, unless a run says otherwise: BFGS relaxes the defect's forms to 0.015 eV/Å or for 150 steps, whichever comes first. A band starts with 5 to 9 images between its ends, and has springs of 1 eV/Å² and the improved tangent. FIRE moves it to 0.3 eV/Å or for 25 steps, and then, with its top image climbing and looser limits for the others, to 0.04 eV/Å or for 80 steps. A band that passes a resting place is split there. A top image that hasn't settled is then moved on its own, by BFGS. A hop is given up if its ends relax to other places, if over 0.12 eV/Å is left on its top image, or if an atom jumps over 2.2 Å between images. In a larger cell BFGS relaxes each form and saddle to 0.01 eV/Å or for 110 steps, with a saddle kept from moving along its band. Any band still running 120 minutes into the search is stopped, and so is any relaxation at 180 minutes.", "Fixed settings of DFT's correction of a hop: it takes up to 10 quasi-Newton steps, which start from the potential's force constants and move no atom over 0.2 Å. They end once the next is predicted to change the energy by under 0.02 eV, or 0.06 after the last that is allowed, and that change is added. A saddle whose first forces reach 0.15 eV/Å (rms) is also tested by a step off it, if any step is left."], "values": {"barrier_eV": 1.31, "path_crosses_the_crystal": "in the ab plane", "hops_calculated_in_DFT": [{"between": "Mg2 and the split form on Mg2/Mg2", "length_Å": 1.83, "direction": "along ⟨−2 2 1⟩", "saddle_above_the_lowest_form_eV": 1.31}, {"between": "the split form on Mg2/Mg2 and the split form on Mg2/Mg2", "atoms_move_by_Å": [1.83, 1.83], "saddle_above_the_lowest_form_eV": 1.46}], "neighbours_of_the_moving_ion": {"at_the_limiting_saddle": "3 O at 1.93 Å", "nearest_other_atom_there": "O at 2.84 Å", "nearest_O_there_had_they_not_moved": "1.89 Å", "nearest_O_when_it_is_on_its_lattice_site": "4 at 1.99 Å"}, "size_correction_in_the_barrier_eV": 0.0, "by_the_learned_potential_alone": {"barrier_eV": 1.22, "energies_along_the_limiting_hop_without_size_correction_eV": [0.8, 0.95, 1.16, 1.22, 1.11, 0.93, 0.82], "limiting_hop_bows_by_Å": 0.0}}, "structure": {"cell": {"a": 6.049, "c": 7.467}, "sites": [["Mg", "1a", 0, 0, 0], ["Mg", "2d", "1/3", "2/3", 0.0765], ["Nb", "6i", 0.1544, 0.8456, 0.653], ["O", "2d", "1/3", "2/3", 0.8123], ["O", "3f", 0.5, 0, 0.5], ["O", "6i", 0.1559, 0.8441, 0.1733]], "relaxed_in": "r²SCAN", "starting_structure": "a measured one from the Crystallography Open Database"}, "ground_state": {"method": "r²SCAN", "program": "dft", "energy_above_hull_meV_per_atom": 0, "magnetic_order": "none"}, "notes_on_the_results": {"notes": ["As the potential relaxes it, without DFT, the vacancy is lowest at Mg1. It is 0.84 eV higher at Mg2; and 0.86 eV higher when split, with one Mg between two empty sites, Mg2 and Mg2, that lie 3.67 Å apart (that Mg has 6 O at 2.16 to 2.19 Å and 4 Nb at 3.19 Å).", "On the potential's vacancy and saddle, r²SCAN found forces of 0.54 eV/Å (rms). Relaxing them in r²SCAN moved atoms by up to 0.03 Å. That took 2 steps for the vacancy and 2 steps for the saddle.", "No barrier is given for all three directions, since Mg's sites don't join up in all three directions by hops of up to 6.3 Å, the longest that the search follows.", "In the supercell the potential has 1.22 eV for the saddle that limits its own easiest path, and on the same structures, with no atom moved, a second potential, PET-OMat, has 1.53 eV.", "The remaining notes are on the crystal's structure and ground state.", "At its size, the gap in r²SCAN is typically 20 to 40% too narrow, by our tests, and can be under half the real one."]}, "run_times": {"this_property": ["The learned potential PET-MAD, relaxations and nudged elastic bands for a vacancy's hops (59 atoms, at least 2 paths, minima and saddles relaxed again with 239 atoms): 2.0 min on 16 vCPUs (Intel Xeon).", "The learned potential PET-MAD, finite-difference Hessian to precondition DFT's steps, 3 runs (59 atoms): 38 to 42 s each on 4 vCPUs (AMD EPYC), summing to 2.0 min.", "r²SCAN single point, 3 runs (59 atoms, 9 k-points, charged cell): 10 to 21 s each on 4 vCPUs (AMD EPYC), summing to 41 s.", "r²SCAN single point, 8 runs (59 atoms, 9 k-points, charged cell): 11 to 30 s each on 16 vCPUs, summing to 2.2 min.", "Together these used 77 vCPU-minutes."]}}